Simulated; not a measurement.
{"formula": "Pt3CuZn", "space_group": "C2/c", "property": "orbital make-up of the electronic states", "method": {"name": "r²SCAN, with Löwdin's projections of the states", "program": "our DFT code", "known_error": "In our tests on 61 crystals, our DFT code and VASP agreed within 0.05 eV on a centre and 1 point on a share nine times in ten, but another choice of orbitals often changes a share by 10 to 60% of itself, and typically moves a centre by 0.1 eV, or by 0.3 for an early metal's d and 0.7 for a metal's p."}, "notes": ["Our DFT code projects the states on free atoms' orbitals, made orthogonal by Löwdin's method, and our own script averages over energy, so counts and shares are approximate.", "A shell's centre is the mean energy of the middle 80% of its filled states, over all its element's atoms, and its marks are the means around their 10% and 90% points. Its count includes its share of the bonds, so a formally empty shell has one too.", "In our tests against measurement (in arXiv:1505.05245 and arXiv:2007.11150), r²SCAN put the d states of Zn and Cd 1.6 to 3.2 eV too high.", "Energies are from the Fermi level, and states are counted down to −12 eV, or −17 for Zn 3d. A shell may have gaps between its marks, so its centre is a mean and needn't be a level. Weight in a distant band can pull a mark far out, and the centre too.", "Densities of states are of both spins, and are converged to about 5%, except beside narrow peaks and in dips. Those at the Fermi level are averaged over about 0.1 eV, so beside a steep edge they take in its tail.", "The rest of the states lies in shells that aren't named, such as most elements' outer s, or in no orbital, as between the atoms. Most metals' empty p shells aren't projected on, so their neighbours' counts and shares take in part of that weight.", "These states are calculated without spin–orbit coupling, which would split Pt 5d."], "values": {"filled_shells": {"Pt 5d": {"electrons_per_atom": 9.2, "centre_eV": -3.17, "lower_mark_eV": -5.7, "upper_mark_eV": -0.8}, "Cu 3d": {"electrons_per_atom": 9.7, "centre_eV": -2.51, "lower_mark_eV": -4.3, "upper_mark_eV": -1.1}, "Zn 3d": {"electrons_per_atom": 10.0, "centre_eV": -7.22, "lower_mark_eV": -7.5, "upper_mark_eV": -6.0}}, "states_at_the_fermi_level_per_eV_per_atom": 0.42, "mean_states_per_eV_per_atom_in_ranges_from_the_fermi_level": {"−1.5 to 0 eV": 1.1, "−0.3 to 0 eV": 0.56, "0 to 0.3 eV": 0.4, "0 to 1.5 eV": 0.34}, "shares_at_the_fermi_level_percent": {"Pt 5d": 65, "Cu 3d": 10, "the rest": 24}, "states_at_the_fermi_level_per_eV_per_atom_of_its_element": {"Pt 5d": 0.45, "Cu 3d": 0.21, "Zn 3d": 0.009}}, "structure": {"cell": {"a": 4.585, "b": 14.058, "c": 4.583, "beta": 105.8}, "sites": [["Pt", "4e", 0, 0.0555, 0.25], ["Pt", "4e", 0, 0.2491, 0.25], ["Pt", "4e", 0, 0.4421, 0.25], ["Cu", "4e", 0, 0.8506, 0.25], ["Zn", "4e", 0, 0.6523, 0.25]], "relaxed_in": "r²SCAN", "starting_structure": "a calculated one from the Alexandria database"}, "ground_state": {"method": "r²SCAN", "program": "our DFT code", "energy_above_hull_meV_per_atom": 42, "magnetic_order": "none"}, "notes_on_the_results": {"notes": ["Within 1.5 eV of the Fermi level the density of states, per eV and atom and averaged over about 0.1 eV, is highest (1.35) at −0.65 eV. Within 1.5 eV of the Fermi level it is lowest (0.24) at the upper end of that range."]}, "run_times": {"this_property": ["Our DFT code, r²SCAN single point with density of states (10 atoms, 648 k-points, 3,840-point k-mesh for the density of states): 54 s on 16 vCPUs (AMD EPYC)."]}}